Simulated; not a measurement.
{"formula": "MgZr2Al", "space_group": "P4/mmm", "property": "optical response and colour of a metal", "method": {"name": "r²SCAN", "program": "dft", "known_error": "In our tests on 21 metals, its reflectance near 633 nm missed the measured one by 4 percentage points in the median, but by 19 to 28 in copper, TiN and AuAl₂, and in an earlier test by 38 in VN."}, "notes": ["The spectrum is that of independent particles, without local fields or spin–orbit coupling. The free electrons' damping isn't calculated, but taken as 0.1 eV. The transitions between bands are smeared by 0.1 eV, and their lifetimes, which would smooth peaks and dips, are left out.", "A reflectance is a flat surface's at normal incidence, and the colour is that of its mirror reflection in daylight. They and ε are means over polarisations. The film is free-standing and has that mean ε, and the sunlight is AM1.5G. The sphere is far smaller than the wavelength, and a value for a range is a mean over photon energy. The dip is the lowest clear local minimum from 390 to 750 nm, and its place is only rough.", "The lowest plasmon is taken as the first energy at which ε₁ rises through zero with an ε₂ under 2, or under 5 if that zero is sharp. The strongest peak of energy loss can lie far higher. Over 8 eV ε₁ often grazes zero, so the plasmon can be many eV wide, and another zero could have counted. Its energy hasn't been tested against measurement."], "structure": {"cell": {"a": 3.02, "c": 9.157}, "sites": [["Mg", "1a", 0, 0, 0], ["Zr", "2h", 0.5, 0.5, 0.2798], ["Al", "1b", 0, 0, 0.5]], "relaxed_in": "r²SCAN", "starting_structure": "a calculated one from the Alexandria database"}, "values": {"unscreened_plasma_energy_of_free_electrons_eV": 3.77, "least_unscreened_plasma_energy_over_polarisations_eV": 2.13, "polarisation_of_plasmon_and_onset": "across c", "lowest_plasmon_eV": 15.39, "interband_onset_eV": null, "reflectance_percent": {"450 nm": 54, "550 nm": 52, "633 nm": 55, "650 nm": 56}, "permittivity_at_633_nm": {"ε1": -1.3, "ε2": 20}, "dip_in_reflectance": {"wavelength_nm": 490, "reflectance_percent": 52}, "interband_ε2": {"0.5 eV": 47, "0.75 eV": 32, "1 eV": 24, "1.25 eV": 25, "1.5 eV": 29, "2 eV": 20, "3 eV": 17, "5 eV": 6.6}, "plasmonic_quality_−ε1/ε2_at_633_nm": 0.06, "colour_CIELAB": {"L*": 78, "a*": 3, "b*": -1, "C*": 3}, "sunlight_absorbed_by_an_opaque_piece_percent": 43, "daylight_through_a_10_nm_film_percent": 23, "width_of_hyperbolic_range_eV": 0.0, "absorption_of_a_small_sphere_in_water_um2_per_um3": {"400 to 700 nm": 14, "700 to 1350 nm": 5.0}, "mean_interband_ε2_from_800_to_2500_nm": 29}, "ground_state": {"method": "r²SCAN", "program": "dft", "energy_above_hull_meV_per_atom": 66, "magnetic_order": "none"}, "notes_on_the_results": {"notes": ["The free electrons' plasma energy is 3.77 eV (4.4 across c and 2.1 along c). The plasmon is given for light polarised across c, where the crystal conducts best. That polarisation's ε₁ first rises through zero at 1.15 eV, but with an ε₂ of 23 that is too damped to count as a plasmon. The lowest zero that is sharp, or has little loss, is the plasmon at 15.39 eV.", "Up to 8 eV, the mean ε₂ of the transitions between bands has a local peak of 7.9 at 5.8 eV. For light polarised across c, the ε₂ of the transitions between bands is already over 1 at 0.3 eV, the lowest energy that is looked at, so no onset is given. A clear window, in which it stays under 1 just above the plasmon, is looked for only where the plasmon lies under 5 eV.", "Between 0.5 and 5 eV, a small sphere of it in water absorbs with its most prominent peak at 4.42 eV, where its cross-section for each volume is 78 μm² per μm³ and ε is −2.0 + 4.6i for the polarisation that absorbs most. The sphere's plasmon needs ε₁ near −3.5 and a small ε₂.", "From 4.72 eV to 6.00 eV, ε₁ is negative for one polarisation and positive for another, and that is the widest of several such stretches. But to count as hyperbolic it has to be larger in size than ε₂ in both, and no such range is 0.05 eV wide. Within that stretch it comes nearest at 5.44 eV, where ε is −3.1 + 6.9i across c and 2.4 + 5.4i along c."]}, "run_times": {"this_property": ["r²SCAN single point with independent-particle optics (4 atoms, 726 k-points, 363-point k-mesh for the optics, 55 bands, k·p interpolation between the k-points): 27 s on 4 vCPUs (AMD EPYC)."]}}